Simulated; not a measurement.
{"subject": "Diffusion of one W adatom on Cu(111) with Sb in a quarter of its top layer", "series": ["Adatoms on Cu(111) with Sb in a quarter of its top layer, in which the adatom changes", "W adatoms on Cu(111), with a solute in a quarter of its top layer, in which the solute changes"], "substrate": "The cell has Cu₆₀Sb₄ and one adatom, in 10.07 × 10.07 Å at 60°, and is 21.7 Å high. It was cut from the fcc crystal (a = 3.561 Å in r²SCAN+rVV10), with close-packed rows along x, and its lowest 32 atoms are held. The added element's arrangement is a chosen model, p(2×2), and wasn't compared with others, such as mixed, clustered or misfitted ones. The clean slab was relaxed in each semilocal method, also from one random shake, which found nothing lower by over 0.02 eV. No other reconstruction was tried, whatever the real face does.", "method": {"r²SCAN+rVV10": "Plane-wave PAW in our DFT code, with a cutoff of 450 eV (the middle of a smooth one), 3 × 3 k-points centred on Γ, Gaussian smearing of 0.15 eV extrapolated to zero, and a dipole correction. Spin is collinear, with a free moment. Each site and saddle is converged to 0.03 eV/Å on DFT's own forces, and each saddle's DFT curvature along its path is negative or nearly zero, unless a doubt says otherwise. Forces had an SCF tolerance of 1e-6 eV an atom, which is looser than the default. Each energy had the default, and the program's search for lower electronic states.", "PBEsol": "Converged in the same way at its own lattice constant (+0.1%), with a cutoff of 420 eV. Its points began at r²SCAN+rVV10's, and it had no search of its own for other sites or paths.", "RPBE": "Converged in the same way at its own lattice constant (+3.2%), with a cutoff of 420 eV. Its points began at r²SCAN+rVV10's, and it had no search of its own for other sites or paths.", "search": "The learned potential PET-MAD-S v1.6.0, corrected to this case's 52 r²SCAN+rVV10 points, proposed the structures. From 10 unlike places it found 3 sites and traced 3 paths between sites, and 5 exchanges with one surface atom, of which DFT followed the lowest if it came within about 0.6 eV of the hops. Every energy here is DFT's, but which sites a saddle joins, and the stability of each point in other directions, rest on that corrected potential.", "left_out": "The energies have no zero-point or thermal part, and no spin–orbit coupling. The cell is neutral, and the surface has no defects but those named."}, "known_errors": ["No measurement on a strained, capped, alloyed or partly covered metal was compared. Against 87 measured barriers on flat faces, mostly of metals, r²SCAN+rVV10's median error is 26% (0.08 eV), more often too high than too low, which misses our mark of 20%. Between cases that share an adatom or a substrate and differ by over 0.1 eV, it has the right order in 169 of 186 pairs, with a mean error of 47% of the mean difference. The measurements have errors too, and those of different laboratories sometimes differ severalfold. On the 67 that all three have, the median errors are 25% in r²SCAN+rVV10, 26% in PBEsol and 19% in RPBE.", "Against 26 measured adsorption energies of metal atoms, nearly all on metals, r²SCAN+rVV10's median error is 26% (0.53 eV; always guessing the measured median gives 15%), and it binds too strongly in 21. That misses our mark of 10%.", "A harder search from other starts, begun on another potential, was made for 24 random cases of this sort. It changed none of 31 barriers by over 0.03 eV, and 2 more had a value in only one of the searches. Rearranged structures are only met by chance, and it met one over 0.1 eV below the usual search's lowest in 1 of those cases. In one its lowest site was 1.6 eV (20%) higher.", "In 15 random cases on flat metals, two more layers with a finer k-mesh and more vacuum changed barriers by a mean of 0.01 eV (2% of their mean size) and at most 0.03 eV, and adsorption energies by a mean of 0.04 eV (1% or less of their mean size) and at most 0.14 eV. In 1 case the larger cell gave no barrier. In one more the two cells' lowest sites were unlike structures, 2.8 eV apart.", "In 11 random cases on flat metals, a wider cell changed barriers by a mean of 0.01 eV (3% of their mean size) and at most 0.07 eV, and adsorption energies by a mean of 0.04 eV (1% of their mean size) and at most 0.11 eV. In one more the two cells' lowest sites were unlike structures, 1.1 eV apart."], "meanings": "An adsorption energy is from the clean slab and the free atom, and is negative where the atom binds. A barrier for hopping is the highest saddle on the lowest route that was found from the adatom's lowest site to a copy of it, less that site's energy. A structure counts as rearranged, and not as a site, if an atom of the slab has left its place, or if the adatom lies over 2 Å below where it would touch the slab from above (by covalent radii). In an exchange the adatom takes a surface atom's place, and that atom becomes the adatom. Its barrier also counts from the lowest site.", "doubts": ["Some of these results are doubtful; see the notes after them."], "energies_eV": {"barrier for hopping, in the easiest direction": {"r²SCAN+rVV10": 0.412, "PBEsol": 0.56, "RPBE": 0.529}, "barrier for exchange with a surface atom": {"r²SCAN+rVV10": 0.73, "PBEsol": 0.82, "RPBE": 0.72}, "adsorption energy": {"r²SCAN+rVV10": -3.385, "PBEsol": -4.154, "RPBE": -3.104}, "energy after an exchange, from the adatom's lowest site": {"r²SCAN+rVV10": -2.518}, "adsorption energy in the rearranged structure": {"r²SCAN+rVV10": -6.09}}, "agreement_between_methods": ["The barrier for hopping spans 0.148 eV among these 3 methods, or 30% of their mean size.", "The adsorption energy spans 1.050 eV among these 3 methods, or 30% of their mean size.", "Of the easiest hop and exchange, the easiest hop is lower in r²SCAN+rVV10, PBEsol and RPBE.", "They agree on the sign of each energy that more than one of them gives."], "second_code": "r²SCAN+rVV10 single points in VASP, on our DFT code's structures in that functional, at 600 eV and with its own PAW datasets, put the barrier for hopping in the easiest direction at 0.429 eV. That is +0.017 eV (+4%) from our DFT code's, and VASP's largest force on a free atom is 0.03 eV/Å.", "rates_per_second": {"about": "At 25, 100, 250 and 400 °C, for crossing one copy of that saddle from the site that its barrier counts from, by transition-state theory with no tunnelling or recrossing. Every method takes r²SCAN+rVV10's prefactors, which treat the adatom alone, on a held slab, as a quantum harmonic oscillator. The prefactors haven't been checked against measurements, and an error of 0.1 eV in a barrier changes a rate 49-fold at 25 °C and 5.6-fold at 400 °C.", "hopping, in the easiest direction": {"prefactor": "4.0e12, 4.0e12, 4.0e12, 4.0e12 (from vibrations of 3.4, 3.4 and 3.6 THz at the site, and 2.9 and 3.6 THz across the saddle)", "r²SCAN+rVV10": "4.4e5, 1.1e7, 4.3e8, 3.3e9", "PBEsol": "1.4e3, 1.1e5, 1.6e7, 2.6e8", "RPBE": "4.6e3, 2.9e5, 3.2e7, 4.4e8", "fastest_over_slowest": "3.2e2, 1.0e2, 27, 13"}, "exchange with a surface atom": {"prefactor": "4.0e12, 4.0e12, 4.0e12, 4.0e12 (assumed to be that for hopping in the easiest direction, so these rates may be tenfold off or more)", "r²SCAN+rVV10": "1.8e0, 5.5e2, 3.7e5, 1.4e7", "PBEsol": "5.6e-2, 3.4e1, 5.0e4, 2.9e6", "RPBE": "2.7e0, 7.6e2, 4.6e5, 1.6e7", "fastest_over_slowest": "49, 22, 9.2, 5.6"}}, "routes_in_r²SCAN+rVV10": {"barrier for hopping, in the easiest direction": "Routes of this height span the whole plane. On the corrected potential one of them has 4 moves, of 1.5, 1.4, 1.4 and 1.5 Å, and advances by (2.5, -4.3) Å.", "barrier for exchange with a surface atom": "On the corrected potential the Sb atom that is pushed out ends 4.1 Å from where the adatom was."}, "sites_and_saddles_in_r²SCAN+rVV10": {"lowest site": {"place": "an fcc hollow (above no atom of the second layer)", "nearest_neighbours_A": "3 Cu at 2.52, 3 Sb at 2.76", "height_over_the_clean_slab's_outermost_atom_A": 1.19, "most_displaced_atom_of_the_slab": "Sb, by 0.59 Å", "adatom's_Bader_charge_e": 0.39, "adatom's_Hirshfeld_moment_muB": 1.41, "cell's_moment_muB": 1.51, "change_in_the_work_function_eV": -0.14, "atoms_around_the_adatom_A": "W 0.00 0.00 0.00; Cu -1.29 -0.74 -2.04; Cu 0.00 1.49 -2.04; Cu 1.29 -0.74 -2.04; Sb 2.32 1.34 -0.64; Sb 0.00 -2.68 -0.64; Sb -2.32 1.34 -0.64"}, "saddle of the hop": {"energy_over_the_lowest_site_eV": 0.412, "place": "0.4 Å from the site atop an atom", "nearest_neighbours_A": "1 Cu at 2.36, 1 Sb at 2.69, 1 Cu at 2.71, 1 Sb at 2.78", "height_over_the_clean_slab's_outermost_atom_A": 1.17, "most_displaced_atom_of_the_slab": "Sb, by 0.69 Å", "adatom's_Bader_charge_e": 0.38, "adatom's_Hirshfeld_moment_muB": 2.81, "cell's_moment_muB": 3.39, "change_in_the_work_function_eV": -0.12, "adatom's_rough_share_of_the_motion_along_the_path": 0.55, "atoms_around_the_adatom_A": "W 0.00 0.00 0.00; Cu 0.37 -0.35 -2.30; Sb -2.62 -0.30 -0.54; Cu -1.12 1.66 -1.82; Sb 2.69 -0.31 -0.64; Cu 1.40 1.80 -1.79; Cu -1.12 -2.25 -1.79; Cu 1.46 -2.42 -1.85"}, "saddle of the exchange": {"energy_over_the_lowest_site_eV": 0.73, "nearest_neighbours_A": "1 Cu at 2.35, 1 Cu at 2.42, 1 Sb at 2.58, 1 Cu at 2.80", "height_over_the_clean_slab's_outermost_atom_A": 0.84, "most_displaced_atom_of_the_slab": "Sb, by 1.33 Å, with its neighbours 1 W at 2.58, 2 Cu at 2.59 Å", "adatom's_Bader_charge_e": 0.43, "adatom's_Hirshfeld_moment_muB": 2.21, "cell's_moment_muB": 2.47, "change_in_the_work_function_eV": 0.05, "adatom's_rough_share_of_the_motion_along_the_path": 0.49, "atoms_around_the_adatom_A": "W 0.00 0.00 0.00; Cu -1.16 0.74 -1.90; Cu 1.64 0.58 -1.69; Sb 0.38 -2.54 0.17; Cu -1.80 -1.60 -1.42; Cu 0.31 2.66 -1.53; Cu 2.55 -1.68 -1.46; Sb -2.14 2.60 -0.41; Cu 0.32 -0.25 -3.60; Cu -3.47 0.44 -1.53; Sb 2.86 2.66 -0.74"}, "end of the exchange": {"energy_over_the_lowest_site_eV": -2.518, "nearest_neighbours_A": "2 Cu at 2.50, 2 Cu at 2.52, 3 Cu at 2.53, 1 Sb at 2.55, 1 Cu at 2.57, 1 Cu at 2.58", "height_over_the_clean_slab's_outermost_atom_A": -0.78, "most_displaced_atom_of_the_slab": "Sb, by 1.88 Å, with its neighbours 1 W at 2.55, 2 Cu at 2.67 Å", "place": "in the place of the atom that it pushed out", "adatom's_Bader_charge_e": 0.49, "adatom's_Hirshfeld_moment_muB": 0.0, "change_in_the_work_function_eV": 0.23, "atoms_around_the_adatom_A": "W 0.00 0.00 0.00; Cu 1.24 -2.16 0.07; Cu 2.49 0.01 0.07; Cu -1.29 -2.16 0.09; Cu 1.23 2.20 0.09; Cu 1.26 -0.73 -2.06; Cu -0.05 1.51 -2.03; Cu -1.33 -0.71 -2.03; Sb -1.08 0.62 2.23; Cu -1.28 2.23 0.11; Cu -2.57 0.00 0.11; Cu -0.04 -2.88 -2.00; Cu 2.48 1.47 -2.00; Cu -2.55 1.47 -1.99"}, "other site 1": {"energy_over_the_lowest_site_eV": 0.051, "place": "an hcp hollow (above an atom of the second layer)", "nearest_neighbours_A": "3 Cu at 2.55, 3 Sb at 2.76", "height_over_the_clean_slab's_outermost_atom_A": 1.2, "most_displaced_atom_of_the_slab": "Sb, by 0.59 Å", "adatom's_Bader_charge_e": 0.39, "adatom's_Hirshfeld_moment_muB": 1.63, "cell's_moment_muB": 1.79, "change_in_the_work_function_eV": -0.08, "atoms_around_the_adatom_A": "W 0.00 0.00 0.00; Cu 0.00 -1.49 -2.06; Cu 1.29 0.75 -2.06; Cu -1.29 0.75 -2.06; Sb 2.32 -1.34 -0.67; Sb -2.32 -1.34 -0.67; Sb 0.00 2.68 -0.66; Cu 0.00 0.00 -4.05"}, "other site 2": {"energy_over_the_lowest_site_eV": 0.406, "nearest_neighbours_A": "1 Cu at 2.33, 1 Sb at 2.68, 1 Cu at 2.78, 1 Sb at 2.79, 1 Cu at 2.80", "height_over_the_clean_slab's_outermost_atom_A": 1.12, "most_displaced_atom_of_the_slab": "Sb, by 0.76 Å", "adatom's_Bader_charge_e": 0.39, "adatom's_Hirshfeld_moment_muB": 2.62, "cell's_moment_muB": 3.15, "change_in_the_work_function_eV": -0.09, "atoms_around_the_adatom_A": "W 0.00 0.00 0.00; Cu -0.48 0.02 -2.28; Sb 2.64 0.01 -0.44; Cu 1.08 -1.89 -1.72; Sb -2.73 0.01 -0.56; Cu 1.07 1.92 -1.73; Cu -1.47 -2.09 -1.74; Cu -1.46 2.14 -1.73; Cu 1.06 -0.72 -3.94"}, "rearranged structure": {"energy_over_the_lowest_site_eV": -2.705, "nearest_neighbours_A": "1 Cu at 2.52, 1 Cu at 2.53, 1 Cu at 2.55, 1 Cu at 2.56, 1 Cu at 2.57, 1 Cu at 2.58, 1 Cu at 2.59, 1 Sb at 2.59, 1 Cu at 2.63, 1 Sb at 2.70", "height_over_the_clean_slab's_outermost_atom_A": -0.68, "most_displaced_atom_of_the_slab": "Sb, by 3.92 Å, with its neighbours 1 Cu at 2.56, 1 W at 2.59, 1 Cu at 2.66 Å", "adatom's_Bader_charge_e": 0.49, "adatom's_Hirshfeld_moment_muB": 0.0, "change_in_the_work_function_eV": 0.15, "atoms_around_the_adatom_A": "W 0.00 0.00 0.00; Cu -1.27 -2.17 -0.02; Cu 1.26 -2.19 -0.03; Cu 1.26 2.22 -0.03; Cu -1.27 2.23 -0.01; Cu -0.02 1.47 -2.10; Cu -1.28 -0.72 -2.12; Cu 1.27 -0.73 -2.14; Sb -1.44 0.59 2.07; Cu -2.62 -0.03 -0.11; Sb 2.55 0.00 0.91; Cu 2.50 1.43 -2.08; Cu -0.01 -2.89 -2.09; Cu -2.53 1.46 -2.12"}}, "clean_surface": {"work_function_eV": {"r²SCAN+rVV10": 4.46, "PBEsol": 4.39, "RPBE": 4.2}}, "free_atom": {"moment_muB": {"r²SCAN+rVV10": 6.0, "PBEsol": 6.0, "RPBE": 6.0}, "note": "Each is that method's lowest state, while the real atom has 4 unpaired electrons (by ASE's table)."}, "notes_on_the_results": {"doubts": ["The search met a structure in which the atom has gone beneath the surface, or displaced or reacted with its atoms, and which is 2.71 eV lower in r²SCAN+rVV10. So any barriers are those of a metastable adatom, and the barrier to that structure, which wasn't calculated, may be lower.", "The methods give the adatom unlike spins at its lowest site, with 1.4 μB in r²SCAN+rVV10, 0.4 μB in PBEsol and 0.9 μB in RPBE."]}, "run_times": ["r²SCAN+rVV10 relaxation of a bulk metal in our DFT code (1 atoms): 8 s on 8 vCPUs (AMD EPYC).", "r²SCAN+rVV10 relaxation of a clean slab in our DFT code (64 atoms): 304 s on 16 vCPUs (AMD EPYC).", "search for sites and paths on the learned potential PET-MAD-S v1.6.0 (65 atoms): 621 s on 8 vCPUs (AMD EPYC).", "r²SCAN+rVV10 single points that steer the search in our DFT code, 11 runs (65 atoms): 78 to 290 s each on 16 vCPUs (AMD EPYC, Intel Xeon).", "search for sites and paths on the learned potential PET-MAD-S v1.6.0, corrected to the DFT points so far, 5 runs (65 atoms): 383 to 722 s each on 8 vCPUs (AMD EPYC, Intel Xeon).", "r²SCAN+rVV10 points that settle a minimum, and its search for lower states, in our DFT code, 5 runs (65 atoms): 391 to 960 s each on 16 vCPUs (AMD EPYC, Intel Xeon).", "r²SCAN+rVV10 points that settle a saddle, and its search for lower states, in our DFT code, 5 runs (65 atoms): 482 to 1,261 s each on 16 vCPUs (AMD EPYC, Intel Xeon).", "r²SCAN+rVV10 single point of a clean slab, with the search for lower states, in our DFT code (64 atoms): 415 s on 16 vCPUs (AMD EPYC).", "r²SCAN+rVV10 states of a free atom in our DFT code (1 atoms): 31 s on 8 vCPUs (AMD EPYC).", "r²SCAN+rVV10 single points for the adatom's vibrations in our DFT code, 2 runs (65 atoms): 336 to 440 s each on 16 vCPUs (AMD EPYC).", "PBEsol relaxation of a bulk metal in our DFT code (1 atoms): 7 s on 8 vCPUs (AMD EPYC).", "PBEsol relaxation of a clean slab in our DFT code, 2 runs (64 atoms): 19 to 295 s each on 16 vCPUs (AMD EPYC).", "PBEsol single point of a clean slab, with the search for lower states, in our DFT code (64 atoms): 165 s on 16 vCPUs (AMD EPYC).", "PBEsol states of a free atom in our DFT code (1 atoms): 13 s on 8 vCPUs (AMD EPYC).", "PBEsol points that settle a minimum, and its search for lower states, in our DFT code, 2 runs (65 atoms): 269 to 280 s each on 16 vCPUs (AMD EPYC, Intel Xeon).", "PBEsol points that settle a saddle, and its search for lower states, in our DFT code, 3 runs (65 atoms): 319 to 862 s each on 16 vCPUs (AMD EPYC, Intel Xeon).", "RPBE relaxation of a bulk metal in our DFT code (1 atoms): 6 s on 8 vCPUs (AMD EPYC).", "RPBE relaxation of a clean slab in our DFT code, 2 runs (64 atoms): 27 to 191 s each on 16 vCPUs (AMD EPYC).", "RPBE single point of a clean slab, with the search for lower states, in our DFT code (64 atoms): 268 s on 16 vCPUs (AMD EPYC).", "RPBE states of a free atom in our DFT code (1 atoms): 13 s on 8 vCPUs (AMD EPYC).", "RPBE points that settle a minimum, and its search for lower states, in our DFT code, 2 runs (65 atoms): 375 to 438 s each on 16 vCPUs (AMD EPYC, Intel Xeon).", "RPBE points that settle a saddle, and its search for lower states, in our DFT code, 3 runs (65 atoms): 450 to 610 s each on 16 vCPUs (AMD EPYC, Intel Xeon)."]}